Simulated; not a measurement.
{"formula": "Ti2Cu3", "space_group": "I4/mmm", "property": "surface energy and work function", "of": {"face": "(1 0 3)", "terminations": ["Cu, with Ti at 0.48 Å, Cu at 0.99 Å and Cu at 1.60 Å beneath it as cut", "Ti, with Cu at 0.51 Å and Cu at 1.12 Å beneath it as cut"]}, "method": {"name": "r²SCAN on a slab", "program": "dft", "known_error": "In our r²SCAN tests on four faces of Fe and Ni, work functions were 0.25 to 1.0 eV too low, and Fe's mean surface energy matched measurement; other magnets' are untested."}, "notes": ["The slab was started in the crystal's magnetic order, and no other was tried at the face.", "The surface stress is rough: in our test on one face of a metal, it went from 0.8 to 1.9 N/m with the mesh and the thickness.", "The moments are sizes, for each element's outermost atoms, however deep those lie. Each is within a sphere whose radius is about 0.4 of its atom's shortest bond, so a change in that bond at the face changes the value by that alone.", "The cut breaks 38.0 Ti–Cu (2.62 to 2.68 Å), 15.2 Cu–Cu (2.52 to 3.10 Å) and 7.6 Ti–Ti (3.10 Å) bonds per nm², for the two new faces together.", "The slab's two sides differ, so its energy and stress are their means, and any pair of numbers is in the order of the terminations.", "The slab is bare and stoichiometric. A learned potential (PET-OMat) chose its cut and starting positions, from which r²SCAN relaxed it, with its middle held. A reconstruction may have been missed, and no other thickness was tried.", "The remaining notes are on the crystal's structure and ground state.", "A real form can lie above another if it is made at high pressure or temperature. DFT can also misrank two forms, as r²SCAN puts rutile above anatase, and hcp Co above bcc.", "r²SCAN can give a metal moments that are too large, or that the real one lacks, and can choose the wrong order."], "caution": "The crystal's structure or ground state is in some doubt; see the notes after the results.", "structure": {"cell": {"a": 3.099, "c": 14.207}, "sites": [["Ti", "4e", 0, 0, 0.3952], ["Cu", "2a", 0, 0, 0], ["Cu", "4e", 0, 0, 0.2062]], "relaxed_in": "r²SCAN", "starting_structure": "a calculated one from the Materials Project", "slab": {"atoms": 40, "thickness_A": 10.4, "surface_cell": {"a": 3.1, "b": 16.98, "gamma": 90.0}}}, "values": {"mean_surface_energy_J_per_m2": 2.13, "work_function_eV": [4.02, 3.94], "mean_tensile_surface_stress_averaged_over_directions_N_per_m": 1.4, "outer_atoms_move_out_from_slab_middle_A": [{"Cu": -0.12}, {"Ti": -0.2}], "moment_within_spheres_of_topmost_atoms_μB": [{"Ti": 1.22}, {"Ti": 1.22}], "their_moment_within_spheres_in_the_crystal_μB": [{"Ti": 0.48}, {"Ti": 0.48}]}, "ground_state": {"method": "r²SCAN", "program": "dft", "energy_above_hull_meV_per_atom": 40, "magnetic_order": "antiferromagnetic", "kind_of_order_is_decided_in_this_method": false}, "notes_on_the_results": {"notes": ["Another cut of this face gives 2.12 J/m².", "The remaining notes are on the crystal's structure and ground state.", "Another structure of this formula, a measured one (COD 1525232) in space group P4/nmm, lies 38 meV per atom below the crystal.", "The magnetic order is undecided, since the lowest states are too close to rank with confidence."]}, "run_times": {"this_property": ["The learned potential PET-OMat, first guess at the structure, which DFT may not use (10 atoms): 8 s on 4 vCPUs (Intel Xeon).", "The learned potential PET-OMat, screening and relaxations of candidate slabs, 4 runs (at most 96 atoms): from 37 s (1 face) to 4.1 min (14 faces) on 16 vCPUs (AMD EPYC), summing to 7.6 min.", "r²SCAN relaxation in a fixed cell, 6 runs (spin-polarised, cell with vacuum): from 17 s (10 atoms, 144 k-points, 4 steps) to 5.8 min (40 atoms, 36 k-points, 6 steps) on 16 vCPUs (AMD EPYC), summing to 19 min.", "r²SCAN single point, 9 runs (spin-polarised): from 18 s (10 atoms, 324 k-points, cell with vacuum) to 4.2 min (40 atoms, 72 k-points, cell with vacuum) on 16 vCPUs (AMD EPYC), summing to 22 min.", "Together these used 13 vCPU-hours.", "These runs were for 6 cuts of its faces together."]}}